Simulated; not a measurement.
{"formula": "CrMnIrGe", "space_group": "F-43m", "property": "Mössbauer parameters", "of": {"nucleus": "193Ir"}, "method": {"name": "r²SCAN", "program": "dft", "known_error": "In our tests its isomer shifts missed 7 measured ones by 0.12 mm/s on average, of a range of 2.5, but none was in an alloy."}, "notes": ["The parameters are for atoms at rest. They are calculated with harder PAW data than usual. Velocities are for the γ ray of 73 keV.", "The hyperfine field rests on the calculated magnetic order, leaves out its orbital and dipolar parts, which can be as large, and isn't given as a value. It has hardly been tested at this nucleus, and may be several times off.", "The isomer shift is against Ir metal, from the density at the nucleus by a straight line that is fitted to the measured shifts of 7 sites. So few sites make the known error itself unsure, and five of them are complex ions, which we calculated in salts of our own choice.", "The values leave out spin–orbit coupling.", "The remaining notes are on the crystal's structure and ground state.", "r²SCAN puts the magnetic metals Cr, Fe and Co too low in energy beside many of their compounds, so one that has been made can seem unstable, most of all where that element is among its competing phases.", "r²SCAN can give a metal moments that are too large, or that the real one lacks, and can choose the wrong order."], "structure": {"cell": {"a": 6.027}, "sites": [["Cr", "4a", 0, 0, 0], ["Mn", "4c", 0.25, 0.25, 0.25], ["Ir", "4b", 0.5, 0.5, 0.5], ["Ge", "4d", 0.75, 0.75, 0.75]], "relaxed_in": "r²SCAN", "starting_structure": "a calculated one from the Open Quantum Materials Database"}, "values": {"sites": {"Ir": {"isomer_shift_mm_per_s": -0.35, "quadrupole_splitting_mm_per_s": 0, "contact_hyperfine_field_T": null}}}, "ground_state": {"method": "r²SCAN", "program": "dft", "energy_above_hull_meV_per_atom": 40, "magnetic_order": "ferrimagnetic"}, "notes_on_the_results": {"notes": ["At Ir the calculation gives a contact hyperfine field of +8.6 T, counted as positive along the crystal's net spin moment.", "By Löwdin's projections, Ir's d orbitals hold 8.17 electrons. These counts move charge from anions to cations, so they compare only between sites with like neighbours, and to about 0.03 electron.", "The remaining notes are on the crystal's structure and ground state.", "Spin–orbit coupling takes the ground state's density of states at the Fermi level from 0.53 to 0.41 per eV per atom."]}, "run_times": {"this_property": ["r²SCAN single point with electric field gradients (4 atoms, 26×26×26 k-mesh, spin-polarised, 800 eV cutoff): 1.8 min on 16 vCPUs (AMD EPYC).", "r²SCAN single point with electric field gradients (4 atoms, 19×19×19 k-mesh, spin-polarised, 800 eV cutoff): 2.4 min on 4 vCPUs (AMD EPYC).", "r²SCAN single point (4 atoms, 16×16×16 k-mesh, spin-polarised): 60 s on 4 vCPUs (AMD EPYC).", "Together these used 42 vCPU-minutes."]}}